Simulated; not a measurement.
{"formula": "Cs7NaSi8", "space_group": "Pa-3", "property": "orbital make-up of the electronic states", "method": {"name": "r²SCAN, with Löwdin's projections of the states", "program": "our DFT code", "known_error": "In our tests on 61 crystals, our DFT code and VASP agreed within 0.05 eV on a centre and 1 point on a share nine times in ten, but another choice of orbitals often changes a share by 10 to 60% of itself, and typically moves a centre by 0.1 eV, or by 0.3 for an early metal's d and 0.7 for a metal's p."}, "notes": ["Our DFT code projects the states on free atoms' orbitals, made orthogonal by Löwdin's method, and our own script averages over energy, so counts and shares are approximate.", "A shell's centre is the mean energy of the middle 80% of its filled states, over all its element's atoms, and its marks are the means around their 10% and 90% points. Its count includes its share of the bonds, so a formally empty shell has one too.", "Energies are from the valence-band top, and states are counted down to −17 eV. A shell may have gaps between its marks, so its centre is a mean and needn't be a level. Weight in a distant band can pull a mark far out, and the centre too.", "The shares of the highest filled and the lowest empty state are means over any states that are degenerate with them. Those within 0.3 eV can differ, since a flatter band nearby can outweigh that state.", "The empty d shell of Cs isn't projected on, so the other atoms' shares take in part of that weight.", "These states are calculated without spin–orbit coupling, which would split Cs 5p.", "The remaining notes are on the crystal's structure and ground state.", "The gap in r²SCAN is typically 20 to 30% too narrow, by our tests."], "caution": "Some of these results are doubtful; see the notes after them.", "values": {"filled_shells": {"Cs 5p": {"electrons_per_atom": 5.9, "centre_eV": -9.33, "lower_mark_eV": -10.0, "upper_mark_eV": -8.9}, "Si 3p": {"electrons_per_atom": 3.1, "centre_eV": -1.36, "lower_mark_eV": -6.7, "upper_mark_eV": -0.1}}, "shares_within_0.3_eV_of_the_valence_band_top_percent": {"Si 3p": 91, "the rest": 9}, "shares_within_0.3_eV_of_the_conduction_band_bottom_percent": {"Si 3p": 19, "the rest": 81}, "shares_of_the_highest_filled_state_percent": {"Si 3p": 95, "the rest": 5}, "shares_of_the_lowest_empty_state_percent": {"Si 3p": 17, "the rest": 83}}, "structure": {"cell": {"a": 13.559}, "sites": [["Cs", "4a", 0, 0, 0], ["Cs", "24d", 0.0435, 0.2262, 0.3119], ["Na", "4b", 0.5, 0.5, 0.5], ["Si", "8c", 0.3066, 0.3066, 0.3066], ["Si", "24d", 0.0619, 0.6962, 0.9238]], "relaxed_in": "r²SCAN", "starting_structure": "a calculated one from the Materials Project"}, "ground_state": {"method": "r²SCAN", "program": "our DFT code", "energy_above_hull_meV_per_atom": 0, "magnetic_order": "none"}, "notes_on_the_results": {"notes": ["The highest energy at which Cs 5p holds most of the states is −8.83 eV, and the next band begins 3.55 eV above that.", "The rest of the states lies in shells that aren't named, such as most elements' outer s, or in no orbital, as between the atoms. At the conduction-band bottom it is so large that the named shells are a poor description. Most metals' empty p shells aren't projected on, so their neighbours' counts and shares take in part of that weight."]}, "run_times": {"this_property": ["Our DFT code, r²SCAN single point with density of states (64 atoms, 3×3×3 k-mesh, 4×4×4 k-mesh for the density of states): 3.4 min on 16 vCPUs (AMD EPYC)."]}}